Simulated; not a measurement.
{"formula": "HfRuSb", "space_group": "F-43m", "property": "orbital make-up of the electronic states", "method": {"name": "r²SCAN, with Löwdin's projections of the states", "program": "our DFT code", "known_error": "In our tests on 61 crystals, our DFT code and VASP agreed within 0.05 eV on a centre and 1 point on a share nine times in ten, but another choice of orbitals often changes a share by 10 to 60% of itself, and typically moves a centre by 0.1 eV, or by 0.3 for an early metal's d and 0.7 for a metal's p."}, "notes": ["Our DFT code projects the states on free atoms' orbitals, made orthogonal by Löwdin's method, and our own script averages over energy, so counts and shares are approximate.", "A shell's centre is the mean energy of the middle 80% of its filled states, over all its element's atoms, and its marks are the means around their 10% and 90% points. Its count includes its share of the bonds, so a formally empty shell has one too.", "Energies are from the Fermi level, and states are counted down to −12 eV, or −17 for Hf 5d, Sb 5s and Sb 5p. A shell may have gaps between its marks, so its centre is a mean and needn't be a level. Weight in a distant band can pull a mark far out, and the centre too.", "Densities of states are of both spins, and are converged to about 5%, except beside narrow peaks and in dips. Those at the Fermi level are averaged over about 0.1 eV, so beside a steep edge they take in its tail.", "The rest of the states lies in shells that aren't named, such as most elements' outer s, or in no orbital, as between the atoms. Most metals' empty p shells aren't projected on, so their neighbours' counts and shares take in part of that weight.", "These states are calculated without spin–orbit coupling, which would split Hf 5d and Sb 5p."], "structure": {"cell": {"a": 6.283}, "sites": [["Hf", "4a", 0, 0, 0], ["Ru", "4c", 0.25, 0.25, 0.25], ["Sb", "4b", 0.5, 0.5, 0.5]], "relaxed_in": "r²SCAN", "starting_structure": "a calculated one from the Materials Project"}, "values": {"filled_shells": {"Hf 5d": {"electrons_per_atom": 2.8, "centre_eV": -2.02, "lower_mark_eV": -6.0, "upper_mark_eV": -0.2}, "Ru 4d": {"electrons_per_atom": 7.6, "centre_eV": -1.95, "lower_mark_eV": -4.0, "upper_mark_eV": -0.6}, "Sb 5s": {"electrons_per_atom": 1.5, "centre_eV": -9.88, "lower_mark_eV": -10.5, "upper_mark_eV": -6.5}, "Sb 5p": {"electrons_per_atom": 3.5, "centre_eV": -3.37, "lower_mark_eV": -5.0, "upper_mark_eV": -0.4}}, "states_at_the_fermi_level_per_eV_per_atom": 1.12, "mean_states_per_eV_per_atom_in_ranges_from_the_fermi_level": {"−1.5 to 0 eV": 1.11, "−0.3 to 0 eV": 1.38, "0 to 0.3 eV": 0.96, "0 to 1.5 eV": 0.22}, "shares_at_the_fermi_level_percent": {"Hf 5d": 41, "Ru 4d": 33, "Sb 5p": 19, "Sb 5s": 1, "the rest": 6}, "states_at_the_fermi_level_per_eV_per_atom_of_its_element": {"Hf 5d": 1.38, "Ru 4d": 1.12, "Sb 5s": 0.023, "Sb 5p": 0.64}}, "ground_state": {"method": "r²SCAN", "program": "our DFT code", "energy_above_hull_meV_per_atom": 58, "magnetic_order": "none"}, "notes_on_the_results": {"notes": ["Within 1.5 eV of the Fermi level the density of states, per eV and atom and averaged over about 0.1 eV, is highest (2.16) at the lower end of that range. Within 1.5 eV of the Fermi level it is lowest (0.000) at +1.25 eV."]}, "run_times": {"this_property": ["Our DFT code, r²SCAN single point with density of states (3 atoms, 10×10×10 k-mesh, 18×18×18 k-mesh for the density of states): 15 s on 4 vCPUs (AMD EPYC)."]}}